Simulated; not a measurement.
{"formula": "CoMn2O6", "space_group": "P-31m", "property": "Bader charges", "method": {"name": "r²SCAN+U+rVV10 (U = 2.3 eV on Co and 1.7 eV on Mn), with Bader's analysis of the density", "program": "our DFT code", "known_error": "In our tests on over 100 crystals, our DFT code's and VASP's mean charges of an element differed by 0.01 e in the median, and by about 0.3 e at most, in perchlorates, where our DFT code's match a calculation with all the electrons."}, "notes": ["A Bader charge is not an oxidation state: in a salt it's usually smaller, and in an alloy it also counts how the atoms share the space.", "Our own script averages the atoms' charges, and gives any maximum of the density on a bond between two like atoms of a non-metal or metalloid to those atoms.", "The remaining notes are on the crystal's structure and ground state.", "In our tests on oxides, the gap in r²SCAN with a U missed measured ones by 0.5 eV on average, and was about as often too wide as too narrow.", "r²SCAN+U+rVV10 can choose the wrong magnetic order, or give one to a crystal that really has none."], "structure": {"cell": {"a": 4.924, "c": 4.412}, "sites": [["Co", "1a", 0, 0, 0], ["Mn", "2c", "1/3", "2/3", 0], ["O", "6k", 0.3308, 0, 0.2141]], "relaxed_in": "r²SCAN+U+rVV10 (U = 2.3 eV on Co and 1.7 eV on Mn)", "starting_structure": "a calculated one from the Alexandria database"}, "values": {"mean_charges_e": {"Co": 1.68, "Mn": 2.0, "O": -0.94}, "mean_basin_volumes_Å3": {"Co": 6.8, "Mn": 6.8, "O": 12.0}}, "ground_state": {"method": "r²SCAN+U+rVV10", "program": "our DFT code", "energy_above_hull_meV_per_atom": 124, "magnetic_order": "ferromagnetic"}, "run_times": {"this_property": ["Our DFT code, r²SCAN+U+rVV10 single point with Bader charges (9 atoms, 640 k-points, spin-polarised): 17 s on 16 vCPUs (AMD EPYC)."]}}